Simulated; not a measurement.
{"material": "amorphous HfO₂ on InSb", "family": "amorphous insulators on silicon, germanium and other cubic channels", "design": {"channel": "InSb", "host": "Hf", "guest": null, "share": 0.2, "nitrogen": 0}, "what": "one periodic stack of amorphous HfO₂ and InSb(001), with two interfaces", "formula": "Hf58In48O128Sb40", "method": "A stack is periodic, with two abrupt interfaces on InSb(001), and has no native oxide, interlayer, hydrogen or fixed charge. Both of the channel's faces end in In. The insulator has just enough extra anions to take the electrons of the faces' cut bonds. The insulator was melted and quenched between the faces by the learned potential PET-MAD, with every mass set to 25 u, under restraints that keep the channel whole, its back bonds free of anions, the anions apart and the film unpolarised. Then r²SCAN relaxed it for up to about eight steps at one k-point, with the channel's inner planes held, and lined up the two sides by the potentials at their atoms. The insulator's edges are medians over 6 cells of the glass alone, which PET-MAD quenched and r²SCAN relaxed. They are from PBE0 with 1/ε∞ of exact exchange, in one snapshot of PET-MAD's zero-point and 300 K vibrations. The channel's edges are HSE06's at r²SCAN's lattice, with the valence edge raised as spin–orbit coupling raises r²SCAN's. The code is our DFT code, but for the channel's lattice and spin–orbit shift and the glass's ε∞, which are VASP's.", "check_against_measurements": {"summary": "This method failed its check, against internal photoemission from one group on 12 channels and photoemission from seven groups on silicon. Between channels, a change in the insulator's conduction edge over the channel's valence edge was 0.68 eV off (root mean square), where 0.5 was allowed and predicting no change gives 0.70. A change of insulator was 0.69 eV off for electrons, against 0.64, and 0.87 for holes, against 0.92. Without silica, both were about twice as far off as predicting no change. Against internal photoemission, the conduction edges of insulators other than silica lay 0.5 eV too low on silicon, on average, and 0.5 eV too high on germanium. Barriers for holes were 0.7 eV too high on average, and Al₂O₃'s and HfO₂'s on silicon 0.9 to 2.3 eV too high. Nine of the alloy channels weren't compared, SiGe among them. The channel's gap, which the barrier for electrons subtracts, is unchecked, as are the density, the permittivity and the bonds.", "properties": {}}, "caveats": ["The potential feels no long-range field, and it sets where the ions near the interface end up, and so the interface's dipole. Melting eight pairs again in r²SCAN moved their mean barriers by up to 0.7 eV, and the standard errors leave that out.", "A stack has a gap if r²SCAN gives it over 0.3 eV at its one k-point. The others are averaged in, and the mean is unsound if they are the majority.", "By our own rule, a cell is partly crystallised if its cations' strongest Bragg peak is over half a perfect crystal's. Glassy ones have 0.15 to 0.4 of it, and some lie between.", "The hybrid's gaps of these glasses can miss those of real films by about 2 eV either way. Silica's is 9.9 eV against a measured 8.9 (Afanas'ev and Stesmans, 2000)."], "caution": "Some of these results are doubtful; see the notes after them.", "this_stack": {"electron_barrier_ev": 3.751, "hole_barrier_ev": 2.464, "r2scan_gap_at_one_k_point_ev": 1.074}, "mean_of_all_stacks": {"electron_barrier_ev": 3.349, "hole_barrier_ev": 2.868, "percent_with_a_gap": 100.0}, "partly_crystallised": false, "strongest_bragg_peak_of_the_cations": 0.229, "mean_atom_of_the_channel_faces": {"bonds_to_insulator_anions": 2.125, "bonds_to_insulator_cations": 0.125, "bonds_along_the_face": 0.0, "share_with_under_four_bonds": 0.188}, "largest_force_left_ev_angstrom": 0.046, "quench_ps": 13.8, "structure_from_learned_potential": {"lattice_angstrom": [[13.113, 0.0, 0.0], [0.0, 13.113, 0.0], [0.0, 0.0, 33.198]], "sites_fractional": [["In", 0.0519, 0.0474, 0.4836], ["In", 0.29, 0.2244, 0.5034], ["In", 0.0247, 0.4864, 0.4843], ["In", 0.2167, 0.7865, 0.4984], ["In", 0.5282, 0.0159, 0.4891], ["In", 0.7663, 0.1669, 0.5112], ["In", 0.5407, 0.5322, 0.4767], ["In", 0.7515, 0.7355, 0.49], ["Sb", 0.1528, 0.3556, 0.4432], ["Sb", 0.3909, 0.1269, 0.4409], ["Sb", 0.1238, 0.8866, 0.4359], ["Sb", 0.3626, 0.64, 0.4497], ["Sb", 0.6495, 0.3631, 0.4496], ["Sb", 0.8819, 0.1314, 0.4431], ["Sb", 0.628, 0.8678, 0.4437], ["Sb", 0.8819, 0.6103, 0.4443], ["In", 0.0092, 0.2649, 0.3935], ["In", 0.2606, 0.0081, 0.3925], ["In", 0.9946, 0.7446, 0.3943], ["In", 0.2548, 0.5048, 0.3961], ["In", 0.5141, 0.2656, 0.3954], ["In", 0.7506, 0.9992, 0.3956], ["In", 0.492, 0.7478, 0.3958], ["In", 0.7475, 0.4929, 0.3949], ["Sb", 0.125, 0.125, 0.3456], ["Sb", 0.375, 0.375, 0.3456], ["Sb", 0.125, 0.625, 0.3456], ["Sb", 0.375, 0.875, 0.3456], ["Sb", 0.625, 0.125, 0.3456], ["Sb", 0.875, 0.375, 0.3456], ["Sb", 0.625, 0.625, 0.3456], ["Sb", 0.875, 0.875, 0.3456], ["In", 0.0, 0.0, 0.2962], ["In", 0.25, 0.25, 0.2962], ["In", 0.0, 0.5, 0.2962], ["In", 0.25, 0.75, 0.2962], ["In", 0.5, 0.0, 0.2962], ["In", 0.75, 0.25, 0.2962], ["In", 0.5, 0.5, 0.2962], ["In", 0.75, 0.75, 0.2962], ["Sb", 0.125, 0.375, 0.2469], ["Sb", 0.375, 0.125, 0.2469], ["Sb", 0.125, 0.875, 0.2469], ["Sb", 0.375, 0.625, 0.2469], ["Sb", 0.625, 0.375, 0.2469], ["Sb", 0.875, 0.125, 0.2469], ["Sb", 0.625, 0.875, 0.2469], ["Sb", 0.875, 0.625, 0.2469], ["In", 0.0, 0.25, 0.1975], ["In", 0.25, 0.0, 0.1975], ["In", 0.0, 0.75, 0.1975], ["In", 0.25, 0.5, 0.1975], ["In", 0.5, 0.25, 0.1975], ["In", 0.75, 0.0, 0.1975], ["In", 0.5, 0.75, 0.1975], ["In", 0.75, 0.5, 0.1975], ["Sb", 0.125, 0.125, 0.1481], ["Sb", 0.375, 0.375, 0.1481], ["Sb", 0.125, 0.625, 0.1481], ["Sb", 0.375, 0.875, 0.1481], ["Sb", 0.625, 0.125, 0.1481], ["Sb", 0.875, 0.375, 0.1481], ["Sb", 0.625, 0.625, 0.1481], ["Sb", 0.875, 0.875, 0.1481], ["In", 0.996, 0.0011, 0.099], ["In", 0.2588, 0.2425, 0.0992], ["In", 0.0048, 0.4971, 0.1008], ["In", 0.2542, 0.7454, 0.0991], ["In", 0.4982, 0.0047, 0.0971], ["In", 0.7427, 0.2515, 0.0971], ["In", 0.5061, 0.4927, 0.0983], ["In", 0.751, 0.7471, 0.099], ["Sb", 0.1359, 0.3732, 0.0527], ["Sb", 0.3851, 0.1355, 0.0429], ["Sb", 0.1151, 0.8654, 0.0534], ["Sb", 0.3945, 0.634, 0.0537], ["Sb", 0.6062, 0.3549, 0.044], ["Sb", 0.8655, 0.1136, 0.0465], ["Sb", 0.6269, 0.8745, 0.0486], ["Sb", 0.8776, 0.6173, 0.0525], ["In", 0.9808, 0.2711, 0.014], ["In", 0.2609, 0.9794, 0.0126], ["In", 0.025, 0.7128, 0.004], ["In", 0.2525, 0.5185, 0.0103], ["In", 0.4987, 0.2208, 0.9732], ["In", 0.7641, 0.9661, 0.9952], ["In", 0.4982, 0.7816, 0.9921], ["In", 0.7764, 0.4555, 0.014], ["O", 0.9964, 0.1217, 0.6214], ["Hf", 0.3941, 0.4095, 0.5684], ["O", 0.9251, 0.1252, 0.7287], ["Hf", 0.2188, 0.2392, 0.7339], ["O", 0.9171, 0.9033, 0.736], ["O", 0.499, 0.9205, 0.6281], ["O", 0.2846, 0.8973, 0.7001], ["Hf", 0.3871, 0.2958, 0.812], ["O", 0.6296, 0.3579, 0.747], ["O", 0.6878, 0.5829, 0.6059], ["Hf", 0.3047, 0.5144, 0.7381], ["Hf", 0.7894, 0.503, 0.6349], ["O", 0.2673, 0.9012, 0.8796], ["Hf", 0.8732, 0.4151, 0.921], ["Hf", 0.5458, 0.1171, 0.8198], ["O", 0.6093, 0.643, 0.8709], ["O", 0.0171, 0.4735, 0.8183], ["O", 0.1222, 0.1188, 0.7822], ["Hf", 0.4623, 0.5624, 0.9533], ["O", 0.4932, 0.7126, 0.6681], ["O", 0.8665, 0.8401, 0.5006], ["O", 0.1296, 0.598, 0.9857], ["O", 0.3045, 0.8411, 0.545], ["Hf", 0.1079, 0.1108, 0.5751], ["O", 0.5827, 0.2042, 0.678], ["O", 0.06, 0.2811, 0.7336], ["O", 0.6772, 0.1658, 0.8032], ["O", 0.03, 0.2693, 0.5651], ["Hf", 0.9981, 0.6885, 0.6172], ["O", 0.4707, 0.8639, 0.9341], ["O", 0.9748, 0.3045, 0.6566], ["O", 0.01, 0.0136, 0.5426], ["Hf", 0.3686, 0.9914, 0.7423], ["O", 0.8085, 0.1857, 0.6451], ["O", 0.1008, 0.8146, 0.5429], ["O", 0.9571, 0.7349, 0.6724], ["Hf", 0.5234, 0.1661, 0.5683], ["O", 0.2592, 0.6588, 0.7343], ["Hf", 0.5581, 0.9742, 0.9106], ["Hf", 0.5411, 0.4803, 0.768], ["Hf", 0.1898, 0.8477, 0.5923], ["O", 0.7808, 0.671, 0.8149], ["Hf", 0.8984, 0.8068, 0.9177], ["Hf", 0.3117, 0.2199, 0.6387], ["O", 0.8328, 0.8625, 0.8611], ["Hf", 0.3678, 0.9192, 0.832], ["O", 0.4634, 0.0875, 0.9386], ["O", 0.4813, 0.2113, 0.7735], ["Hf", 0.1298, 0.6015, 0.808], ["O", 0.2054, 0.7261, 0.922], ["O", 0.9974, 0.3159, 0.903], ["O", 0.6142, 0.135, 0.5182], ["O", 0.1565, 0.7514, 0.7983], ["Hf", 0.758, 0.4305, 0.7302], ["Hf", 0.4188, 0.8418, 0.6733], ["Hf", 0.9322, 0.2163, 0.8638], ["O", 0.273, 0.9247, 0.7849], ["O", 0.4329, 0.1293, 0.6213], ["O", 0.9102, 0.7366, 0.576], ["O", 0.0496, 0.6239, 0.7559], ["Hf", 0.4788, 0.7182, 0.7792], ["O", 0.1538, 0.6819, 0.6089], ["O", 0.8419, 0.4751, 0.7831], ["O", 0.4785, 0.9825, 0.6998], ["O", 0.1788, 0.4562, 0.9272], ["O", 0.578, 0.4236, 0.8216], ["O", 0.8904, 0.3654, 0.9812], ["O", 0.1626, 0.132, 0.5159], ["Hf", 0.9614, 0.3582, 0.777], ["Hf", 0.0948, 0.4101, 0.8713], ["O", 0.4096, 0.3947, 0.762], ["Hf", 0.5511, 0.0528, 0.6543], ["O", 0.3592, 0.2558, 0.6969], ["Hf", 0.5, 0.2894, 0.7182], ["O", 0.8224, 0.1618, 0.5683], ["O", 0.6123, 0.8817, 0.8685], ["O", 0.3853, 0.2748, 0.9308], ["O", 0.0597, 0.4784, 0.5427], ["O", 0.011, 0.91, 0.8973], ["O", 0.8804, 0.9652, 0.6616], ["O", 0.3447, 0.853, 0.9971], ["O", 0.7964, 0.5081, 0.8787], ["Hf", 0.8794, 0.5611, 0.8318], ["O", 0.3712, 0.344, 0.6211], ["O", 0.3649, 0.453, 0.9712], ["Hf", 0.4348, 0.8688, 0.5762], ["O", 0.0933, 0.5566, 0.6761], ["Hf", 0.5107, 0.5124, 0.8605], ["Hf", 0.0133, 0.0276, 0.7611], ["Hf", 0.7756, 0.9386, 0.7088], ["O", 0.4947, 0.4965, 0.5356], ["O", 0.9884, 0.5094, 0.9024], ["O", 0.4519, 0.5921, 0.736], ["O", 0.8566, 0.0902, 0.8865], ["O", 0.9686, 0.4499, 0.7226], ["O", 0.5162, 0.7478, 0.5666], ["O", 0.0544, 0.289, 0.8288], ["O", 0.2663, 0.3652, 0.5304], ["Hf", 0.1732, 0.1839, 0.8344], ["O", 0.6445, 0.6282, 0.5135], ["O", 0.1928, 0.9981, 0.5951], ["O", 0.6446, 0.2313, 0.9533], ["O", 0.8836, 0.7034, 0.7478], ["O", 0.4759, 0.533, 0.6091], ["O", 0.0153, 0.9142, 0.8067], ["O", 0.3889, 0.692, 0.9579], ["Hf", 0.1157, 0.6064, 0.9234], ["O", 0.8967, 0.0719, 0.8027], ["O", 0.4819, 0.2247, 0.8552], ["O", 0.3227, 0.5516, 0.6717], ["Hf", 0.1513, 0.9834, 0.9001], ["O", 0.3895, 0.5465, 0.9017], ["O", 0.5833, 0.2955, 0.5907], ["O", 0.1385, 0.4147, 0.6275], ["Hf", 0.7988, 0.1652, 0.7695], ["O", 0.8233, 0.942, 0.5772], ["O", 0.33, 0.8237, 0.6218], ["Hf", 0.5714, 0.608, 0.569], ["O", 0.6213, 0.758, 0.7924], ["O", 0.2041, 0.9463, 0.9531], ["O", 0.9823, 0.6788, 0.8287], ["O", 0.5729, 0.4876, 0.9189], ["O", 0.4757, 0.0029, 0.5487], ["O", 0.4098, 0.7809, 0.8253], ["O", 0.8002, 0.3673, 0.6031], ["O", 0.7283, 0.0514, 0.74], ["O", 0.2168, 0.3993, 0.7142], ["O", 0.1643, 0.2151, 0.6737], ["Hf", 0.3795, 0.1502, 0.8925], ["O", 0.0716, 0.022, 0.7006], ["O", 0.6888, 0.9836, 0.6597], ["O", 0.0515, 0.0931, 0.863], ["O", 0.8651, 0.8709, 0.9675], ["O", 0.5073, 0.4314, 0.6945], ["Hf", 0.6816, 0.2722, 0.6351], ["Hf", 0.2366, 0.7993, 0.7468], ["Hf", 0.9372, 0.8707, 0.5496], ["Hf", 0.2103, 0.5535, 0.6323], ["O", 0.9933, 0.7033, 0.9405], ["Hf", 0.9105, 0.2584, 0.6023], ["O", 0.2707, 0.4989, 0.5816], ["O", 0.2857, 0.1061, 0.7339], ["O", 0.8353, 0.3017, 0.7411], ["O", 0.4732, 0.5853, 0.8095], ["Hf", 0.734, 0.6938, 0.7552], ["O", 0.6261, 0.0966, 0.8755], ["O", 0.8096, 0.2824, 0.8974], ["O", 0.4479, 0.0176, 0.8681], ["O", 0.3237, 0.1499, 0.831], ["O", 0.5945, 0.6507, 0.9656], ["O", 0.8701, 0.2697, 0.8135], ["O", 0.3923, 0.4047, 0.8549], ["O", 0.2273, 0.1142, 0.8949], ["Hf", 0.0078, 0.8888, 0.6803], ["O", 0.1557, 0.561, 0.8655], ["Hf", 0.9265, 0.9789, 0.8511], ["O", 0.2424, 0.2871, 0.7904], ["Hf", 0.7903, 0.0424, 0.6174], ["Hf", 0.7213, 0.1551, 0.913], ["O", 0.707, 0.8085, 0.7192], ["O", 0.4202, 0.2564, 0.5427], ["O", 0.8096, 0.5571, 0.6947], ["O", 0.2124, 0.2216, 0.5914], ["O", 0.4655, 0.9974, 0.7913], ["Hf", 0.3171, 0.4054, 0.9102], ["O", 0.9286, 0.5555, 0.6281], ["O", 0.6624, 0.5608, 0.7473], ["O", 0.2376, 0.5098, 0.79], ["Hf", 0.9604, 0.6033, 0.7079], ["Hf", 0.1466, 0.3756, 0.5686], ["O", 0.4124, 0.8119, 0.7397], ["Hf", 0.0794, 0.3959, 0.6857], ["O", 0.7703, 0.7212, 0.9068], ["O", 0.7142, 0.3944, 0.671], ["Hf", 0.0021, 0.7748, 0.7778], ["Hf", 0.4713, 0.5634, 0.668], ["O", 0.7842, 0.5118, 0.956], ["O", 0.0536, 0.8531, 0.6236], ["O", 0.092, 0.824, 0.7282], ["Hf", 0.0153, 0.163, 0.6808], ["O", 0.6886, 0.017, 0.9436], ["Hf", 0.3133, 0.8214, 0.9381], ["Hf", 0.6929, 0.7655, 0.8525], ["O", 0.2197, 0.3156, 0.873], ["O", 0.6419, 0.1101, 0.6069], ["Hf", 0.6888, 0.5938, 0.9222]]}, "structure_after_r2scan": {"lattice_angstrom": [[13.113, 0.0, 0.0], [0.0, 13.113, 0.0], [0.0, 0.0, 33.198]], "sites_fractional": [["In", 0.0594, 0.0475, 0.4844], ["In", 0.2968, 0.2248, 0.5068], ["In", 0.0291, 0.487, 0.4835], ["In", 0.2228, 0.7875, 0.5007], ["In", 0.5339, 0.0166, 0.491], ["In", 0.7783, 0.1505, 0.5148], ["In", 0.5471, 0.5347, 0.4775], ["In", 0.759, 0.7346, 0.4902], ["Sb", 0.1554, 0.3529, 0.443], ["Sb", 0.3952, 0.1276, 0.4429], ["Sb", 0.1302, 0.886, 0.437], ["Sb", 0.3657, 0.6382, 0.4511], ["Sb", 0.6513, 0.3637, 0.4496], ["Sb", 0.8864, 0.1268, 0.4437], ["Sb", 0.6314, 0.8671, 0.4449], ["Sb", 0.8855, 0.61, 0.4432], ["In", 0.0087, 0.2648, 0.3938], ["In", 0.2642, 0.0106, 0.3932], ["In", 0.9979, 0.748, 0.3947], ["In", 0.255, 0.5051, 0.3965], ["In", 0.5146, 0.2664, 0.3957], ["In", 0.7516, 0.9988, 0.3959], ["In", 0.4925, 0.749, 0.3965], ["In", 0.7476, 0.4931, 0.3945], ["Sb", 0.125, 0.125, 0.3456], ["Sb", 0.375, 0.375, 0.3456], ["Sb", 0.125, 0.625, 0.3456], ["Sb", 0.375, 0.875, 0.3456], ["Sb", 0.625, 0.125, 0.3456], ["Sb", 0.875, 0.375, 0.3456], ["Sb", 0.625, 0.625, 0.3456], ["Sb", 0.875, 0.875, 0.3456], ["In", 0.0, 0.0, 0.2962], ["In", 0.25, 0.25, 0.2962], ["In", 0.0, 0.5, 0.2962], ["In", 0.25, 0.75, 0.2962], ["In", 0.5, 0.0, 0.2962], ["In", 0.75, 0.25, 0.2962], ["In", 0.5, 0.5, 0.2962], ["In", 0.75, 0.75, 0.2962], ["Sb", 0.125, 0.375, 0.2469], ["Sb", 0.375, 0.125, 0.2469], ["Sb", 0.125, 0.875, 0.2469], ["Sb", 0.375, 0.625, 0.2469], ["Sb", 0.625, 0.375, 0.2469], ["Sb", 0.875, 0.125, 0.2469], ["Sb", 0.625, 0.875, 0.2469], ["Sb", 0.875, 0.625, 0.2469], ["In", 0.0, 0.25, 0.1975], ["In", 0.25, 0.0, 0.1975], ["In", 0.0, 0.75, 0.1975], ["In", 0.25, 0.5, 0.1975], ["In", 0.5, 0.25, 0.1975], ["In", 0.75, 0.0, 0.1975], ["In", 0.5, 0.75, 0.1975], ["In", 0.75, 0.5, 0.1975], ["Sb", 0.125, 0.125, 0.1481], ["Sb", 0.375, 0.375, 0.1481], ["Sb", 0.125, 0.625, 0.1481], ["Sb", 0.375, 0.875, 0.1481], ["Sb", 0.625, 0.125, 0.1481], ["Sb", 0.875, 0.375, 0.1481], ["Sb", 0.625, 0.625, 0.1481], ["Sb", 0.875, 0.875, 0.1481], ["In", 0.9917, 0.0053, 0.0995], ["In", 0.2576, 0.2431, 0.0992], ["In", 0.0002, 0.5003, 0.1006], ["In", 0.2489, 0.7515, 0.0993], ["In", 0.4956, 0.0063, 0.0968], ["In", 0.7408, 0.2533, 0.0971], ["In", 0.5017, 0.4971, 0.0981], ["In", 0.7475, 0.7499, 0.0988], ["Sb", 0.1313, 0.3738, 0.0531], ["Sb", 0.3804, 0.1354, 0.0426], ["Sb", 0.1066, 0.8674, 0.0533], ["Sb", 0.3869, 0.6376, 0.0533], ["Sb", 0.6002, 0.3556, 0.0447], ["Sb", 0.864, 0.1187, 0.0459], ["Sb", 0.6197, 0.8737, 0.0484], ["Sb", 0.8698, 0.6168, 0.0515], ["In", 0.979, 0.2747, 0.0109], ["In", 0.2529, 0.9812, 0.013], ["In", 0.0156, 0.7166, 0.0041], ["In", 0.2403, 0.5229, 0.0113], ["In", 0.4956, 0.2299, 0.9741], ["In", 0.7565, 0.973, 0.997], ["In", 0.4867, 0.7834, 0.992], ["In", 0.7701, 0.4525, 0.013], ["O", 0.0072, 0.1291, 0.6245], ["Hf", 0.3992, 0.4159, 0.5682], ["O", 0.9339, 0.1373, 0.7331], ["Hf", 0.2355, 0.2618, 0.7332], ["O", 0.9163, 0.9081, 0.7378], ["O", 0.5018, 0.9253, 0.6306], ["O", 0.2858, 0.9102, 0.7032], ["Hf", 0.3947, 0.3073, 0.8125], ["O", 0.6301, 0.3642, 0.7499], ["O", 0.6905, 0.5853, 0.6081], ["Hf", 0.3042, 0.5325, 0.7356], ["Hf", 0.7931, 0.5059, 0.6366], ["O", 0.2621, 0.901, 0.8804], ["Hf", 0.8598, 0.4164, 0.9185], ["Hf", 0.5459, 0.1225, 0.8206], ["O", 0.6015, 0.6437, 0.8711], ["O", 0.022, 0.4773, 0.8171], ["O", 0.1214, 0.1067, 0.7897], ["Hf", 0.4514, 0.5663, 0.9531], ["O", 0.494, 0.7205, 0.6693], ["O", 0.8715, 0.8413, 0.5014], ["O", 0.1193, 0.6026, 0.986], ["O", 0.311, 0.8423, 0.5468], ["Hf", 0.1113, 0.1159, 0.5763], ["O", 0.589, 0.2085, 0.6796], ["O", 0.0724, 0.2865, 0.7335], ["O", 0.6781, 0.1679, 0.8037], ["O", 0.0342, 0.2746, 0.5664], ["Hf", 0.0041, 0.6934, 0.6205], ["O", 0.4596, 0.8726, 0.9368], ["O", 0.9792, 0.3096, 0.6589], ["O", 0.0125, 0.0208, 0.5434], ["Hf", 0.3669, 0.0046, 0.7448], ["O", 0.8138, 0.1864, 0.647], ["O", 0.106, 0.8257, 0.5435], ["O", 0.9619, 0.7401, 0.6757], ["Hf", 0.5316, 0.1707, 0.5696], ["O", 0.2555, 0.6733, 0.727], ["Hf", 0.5513, 0.9788, 0.9128], ["Hf", 0.5346, 0.486, 0.7668], ["Hf", 0.1946, 0.8538, 0.594], ["O", 0.783, 0.6757, 0.8193], ["Hf", 0.8876, 0.8113, 0.9202], ["Hf", 0.3174, 0.225, 0.6379], ["O", 0.8223, 0.8684, 0.8647], ["Hf", 0.3671, 0.9221, 0.8341], ["O", 0.4629, 0.0974, 0.9399], ["O", 0.4833, 0.2144, 0.7727], ["Hf", 0.1325, 0.6069, 0.8105], ["O", 0.1908, 0.7302, 0.9236], ["O", 0.9862, 0.3209, 0.9025], ["O", 0.623, 0.1336, 0.5195], ["O", 0.1604, 0.756, 0.8001], ["Hf", 0.7574, 0.4361, 0.7323], ["Hf", 0.4192, 0.8501, 0.676], ["Hf", 0.9267, 0.2172, 0.8632], ["O", 0.2753, 0.932, 0.7869], ["O", 0.4393, 0.1348, 0.6213], ["O", 0.9189, 0.7471, 0.5793], ["O", 0.056, 0.6317, 0.7571], ["Hf", 0.482, 0.7261, 0.7806], ["O", 0.158, 0.6869, 0.6078], ["O", 0.8453, 0.4823, 0.7843], ["O", 0.4763, 0.9939, 0.7017], ["O", 0.1612, 0.4592, 0.9301], ["O", 0.5394, 0.4097, 0.8203], ["O", 0.8843, 0.3671, 0.9795], ["O", 0.1663, 0.1353, 0.5165], ["Hf", 0.9651, 0.3623, 0.777], ["Hf", 0.0862, 0.4115, 0.8714], ["O", 0.4039, 0.3981, 0.7588], ["Hf", 0.554, 0.0573, 0.6562], ["O", 0.3687, 0.2617, 0.6951], ["Hf", 0.5062, 0.2941, 0.7192], ["O", 0.8288, 0.1642, 0.5717], ["O", 0.6004, 0.8805, 0.8717], ["O", 0.377, 0.2814, 0.9325], ["O", 0.066, 0.4817, 0.5416], ["O", 0.003, 0.9123, 0.9001], ["O", 0.8817, 0.9653, 0.6628], ["O", 0.3308, 0.8508, 0.9983], ["O", 0.7824, 0.5094, 0.878], ["Hf", 0.8816, 0.5634, 0.8349], ["O", 0.3748, 0.3499, 0.6206], ["O", 0.3525, 0.46, 0.9725], ["Hf", 0.4406, 0.8715, 0.5786], ["O", 0.0919, 0.5655, 0.6738], ["Hf", 0.4944, 0.512, 0.861], ["Hf", 0.0119, 0.0301, 0.7644], ["Hf", 0.7765, 0.9388, 0.7103], ["O", 0.5019, 0.5005, 0.536], ["O", 0.9724, 0.5159, 0.896], ["O", 0.4497, 0.6014, 0.7366], ["O", 0.8502, 0.0946, 0.8893], ["O", 0.9793, 0.4564, 0.7248], ["O", 0.523, 0.7519, 0.568], ["O", 0.0517, 0.2902, 0.8287], ["O", 0.2729, 0.3699, 0.53], ["Hf", 0.1744, 0.1889, 0.8355], ["O", 0.651, 0.6299, 0.514], ["O", 0.1976, 0.0044, 0.5957], ["O", 0.6416, 0.2396, 0.9537], ["O", 0.8858, 0.7064, 0.7511], ["O", 0.4803, 0.5386, 0.6089], ["O", 0.006, 0.9158, 0.8104], ["O", 0.379, 0.696, 0.956], ["Hf", 0.1034, 0.6093, 0.9235], ["O", 0.896, 0.0815, 0.8069], ["O", 0.4855, 0.2306, 0.8566], ["O", 0.3302, 0.558, 0.6693], ["Hf", 0.1452, 0.9868, 0.8996], ["O", 0.3779, 0.5503, 0.9017], ["O", 0.5923, 0.2985, 0.5918], ["O", 0.1423, 0.4217, 0.6267], ["Hf", 0.8011, 0.1723, 0.7706], ["O", 0.8256, 0.9505, 0.5764], ["O", 0.3322, 0.8314, 0.6241], ["Hf", 0.5777, 0.6119, 0.5698], ["O", 0.6233, 0.7654, 0.7953], ["O", 0.1962, 0.9537, 0.9532], ["O", 0.9853, 0.6814, 0.8307], ["O", 0.5601, 0.4885, 0.918], ["O", 0.4812, 0.004, 0.5502], ["O", 0.4087, 0.7837, 0.826], ["O", 0.807, 0.3697, 0.6058], ["O", 0.7371, 0.0547, 0.7411], ["O", 0.2211, 0.4153, 0.7118], ["O", 0.1753, 0.2238, 0.674], ["Hf", 0.3788, 0.1587, 0.8929], ["O", 0.0728, 0.0276, 0.7033], ["O", 0.6897, 0.9857, 0.6618], ["O", 0.045, 0.0978, 0.8677], ["O", 0.8563, 0.8742, 0.9703], ["O", 0.5143, 0.4424, 0.6973], ["Hf", 0.6891, 0.2751, 0.6367], ["Hf", 0.2373, 0.8081, 0.7484], ["Hf", 0.9407, 0.8766, 0.5502], ["Hf", 0.2151, 0.5598, 0.6314], ["O", 0.9801, 0.7033, 0.9412], ["Hf", 0.9182, 0.261, 0.6053], ["O", 0.2751, 0.5048, 0.5808], ["O", 0.2863, 0.1221, 0.7381], ["O", 0.8381, 0.3094, 0.7412], ["O", 0.4791, 0.5909, 0.8097], ["Hf", 0.7366, 0.6964, 0.7598], ["O", 0.6232, 0.0956, 0.8758], ["O", 0.7998, 0.2854, 0.8951], ["O", 0.4417, 0.0232, 0.8706], ["O", 0.3274, 0.1648, 0.8319], ["O", 0.5835, 0.6514, 0.9657], ["O", 0.8681, 0.2789, 0.8137], ["O", 0.3731, 0.4063, 0.858], ["O", 0.2287, 0.1123, 0.8923], ["Hf", 0.01, 0.8945, 0.6829], ["O", 0.1551, 0.5597, 0.8675], ["Hf", 0.9196, 0.9822, 0.8547], ["O", 0.2429, 0.2953, 0.792], ["Hf", 0.7926, 0.0441, 0.6197], ["Hf", 0.715, 0.1591, 0.9133], ["O", 0.7089, 0.8095, 0.723], ["O", 0.4288, 0.2615, 0.5434], ["O", 0.815, 0.5582, 0.6964], ["O", 0.2198, 0.2261, 0.5896], ["O", 0.4648, 0.0018, 0.7938], ["Hf", 0.3017, 0.4086, 0.9129], ["O", 0.9284, 0.5621, 0.6265], ["O", 0.6623, 0.5662, 0.7504], ["O", 0.2482, 0.5311, 0.7895], ["Hf", 0.964, 0.609, 0.711], ["Hf", 0.1527, 0.38, 0.5684], ["O", 0.4137, 0.8177, 0.7411], ["Hf", 0.0828, 0.4047, 0.6848], ["O", 0.7609, 0.7228, 0.91], ["O", 0.7163, 0.3972, 0.673], ["Hf", 0.0033, 0.7791, 0.7807], ["Hf", 0.4783, 0.571, 0.6676], ["O", 0.7702, 0.5077, 0.9553], ["O", 0.0642, 0.8575, 0.6279], ["O", 0.0925, 0.8374, 0.7327], ["Hf", 0.0281, 0.1705, 0.6851], ["O", 0.6819, 0.0224, 0.9455], ["Hf", 0.3018, 0.8243, 0.9384], ["Hf", 0.6866, 0.7684, 0.8554], ["O", 0.2064, 0.3163, 0.878], ["O", 0.6463, 0.1123, 0.6084], ["Hf", 0.6777, 0.5943, 0.9218]]}, "definitions": "The barrier for holes is the channel's valence edge less the insulator's, and that for electrons is the insulator's conduction edge less the channel's. By our own rule, the glass's valence edge passes over one filled level for every 20 anions, which in oxides usually puts it 0.2 to 0.7 eV under the highest, and with nitrogen can put it further. Its conduction edge passes over up to as many empty levels that are spread over fewer than ten atoms.", "notes_on_the_results": {"caveats": ["The channel has next to no gap in this calculation, and any that the real one has would lower the barrier for electrons."]}, "run_times": ["r²SCAN and HSE06 on the channel's crystal in our DFT code (8 atoms): 59 s on 16 vCPUs (AMD EPYC).", "melt, quench and vibrations of the glass with PET-MAD, 6 runs (99 atoms): 858 to 1,550 s each on 4 vCPUs (AMD EPYC, Intel Xeon).", "r²SCAN relaxation of the glass in our DFT code, 6 runs (99 atoms): 121 to 575 s each on 16 vCPUs (AMD EPYC, Intel Xeon).", "levels of the glass in our DFT code, once with HSE06 and twice with dielectric-dependent PBE0, 6 runs (99 atoms): 457 to 883 s each on 16 vCPUs (AMD EPYC, Intel Xeon).", "melt and quench of the insulator on the channel with PET-MAD, 10 runs (274 atoms): 652 to 1,448 s each on 16 vCPUs (AMD EPYC, Intel Xeon).", "r²SCAN relaxation of the stack in our DFT code, 10 runs (274 atoms): 371 to 1,064 s each on 16 vCPUs (AMD EPYC)."]}